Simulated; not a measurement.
{"material": "Mo5SiB2", "space_group": "I4/mcm (140)", "method": "Plane-wave PAW DFT in our DFT code, on a perfect, fully ordered crystal, which may really be disordered, or stable only at another pressure or temperature. The main method, r²SCAN, relaxed it at 0 K within its space group, and searched its primitive cell for a lower electronic or magnetic state. Its Fermi surface is in r²SCAN, PBEsol, LAK (the meta-GGA of Lebeda, Aschebrock and Kümmel), HSE06 and r²SCAN with spin–orbit coupling, all from that structure and any moments, with no further search. Spin–orbit coupling is left out unless it's named. The interpolated bands were cut into sheets at a row of energies, for a thermal mean at 295 K, and Chambers's formula was summed over the electrons' semiclassical orbits on them, without magnetic breakdown. Except in any section on phonons, the scattering isn't calculated. Every state is assumed to have either the same mean free path λ or the same relaxation time, whose size then cancels from the weak-field Hall coefficient. In r²SCAN, PBEsol, LAK, HSE06 and r²SCAN with spin–orbit coupling the sheets are the program's coarser ones, since the run with the usual ones failed. The Hall tensors for assumed scattering in r²SCAN, PBEsol, LAK, HSE06 and r²SCAN with spin–orbit coupling, at 295 K, and any bands' parts of them, come instead from further runs, in which our own code summed the weak-field limit of Chambers's formula over the sheets' triangles, with no orbits. Those sheets were cut at the usual accuracy.", "definitions": "The Hall tensor R is that of E = (R B) × J, and is negative for electrons. Its mean is a third of its trace. The Hall density is 1/|eR|, from that mean, and counts the carriers only for a single round pocket. ρλ is the resistivity times an equal path, and its mean is that of the mean conductivity. The Hall mobility is the size of the mean R over the mean resistivity, so in an anisotropic metal it mixes directions. It's left out where the anisotropy is extreme, or puts it above the mobility for every choice of axes. The ballistic conductance is per area of the named plane. x lies along a, y in the plane of a and b, and z at right angles to both.", "tests": "Our tests, as shares of a Hall tensor's largest component (or of 0.5e-10 m³/C, if that is more), for assumed scattering: in the main method, finer meshes and sheets moved about 4,000 metals' tensors at 0 K by a median 0.3%, about one in 100 by over 10%, and the worst by 56%. Our own sum over the triangles stands in for the orbits where the usual sheets failed, where ρλ differs over tenfold between directions, or where the tensors at 0 and 295 K lie very far apart. In PBEsol, VASP with BoltzTraP2 repeated 131 cells of up to 8 atoms within a median 2.5% for equal paths and 5% for equal times, though a tenth were over about 20% off, and the worst 73%. The finer settings moved the mean transverse magnetoresistance at 100 T nm by a median 0.3% of itself and up to 20%, where it's over 0.001%. HSE06's k-mesh is twice as coarse as the others', and neither it nor the phonons' meshes were tested.", "lab_check": "Our Hall coefficients missed their lab check, which was fixed beforehand for equal paths. In 15 nonmagnetic compounds at room temperature, two of them silicides and none an aluminide, the main method's differed from the measured ones by a median 59%, with one sign wrong, and 5 of 14 elements' signs were wrong too. For equal times the compounds' differed by 57%, with no sign wrong. With the phonons' own scattering they differed by 39%, with no sign wrong, in the 14 that gave a value. Most of the measurements are of films or were read off figures, and three doubtful ones were left out. Other studies of three of our worst misses, which we looked for only afterwards, differ from those used by up to tenfold and lie nearer to ours, so these figures may overstate our errors up to twofold.", "doubts": ["Some of these results are doubtful; see the notes after them."], "with_the_phonons'_scattering": "Its phonons weren't calculated, so its stability is unchecked too.", "Hall_coefficient_at_295_K_for_assumed_scattering_1e-10_m3_C": {"r²SCAN": {"equal_mean_free_paths": {"field along a": -0.346, "field along c": -0.699, "mean": -0.463}, "equal_relaxation_times": {"field along a": -1.08, "field along c": -2.79, "mean": -1.65}}, "PBEsol": {"equal_mean_free_paths": {"field along a": -0.62, "field along c": -0.601, "mean": -0.614}, "equal_relaxation_times": {"field along a": -1.47, "field along c": -2.78, "mean": -1.91}}, "LAK": {"equal_mean_free_paths": {"field along a": -0.158, "field along c": -0.964, "mean": -0.426}, "equal_relaxation_times": {"field along a": -0.735, "field along c": -2.89, "mean": -1.45}}, "HSE06": {"equal_mean_free_paths": {"field along a": -0.109, "field along c": -1.05, "mean": -0.423}, "equal_relaxation_times": {"field along a": -0.758, "field along c": -3.03, "mean": -1.51}}, "r²SCAN with spin–orbit coupling": {"equal_mean_free_paths": {"field along a": -0.347, "field along c": -0.822, "mean": -0.505}, "equal_relaxation_times": {"field along a": -1.31, "field along c": -3.11, "mean": -1.91}}}, "its_mean_for_equal_paths": {"sign": "All 5 methods with a value have it negative, though they share that assumption.", "range_across_methods_1e-10_m3_C": 0.191, "as_percent_of_their_mean_size": 39.0}, "from_that_mean": {"r²SCAN": {"sign": "as of electrons", "Hall_density_1e22_per_cm3": 13.5, "Hall_density_per_atom": 1.69, "Hall_mobility_for_each_nm_of_path_cm2_V_s": 0.456}, "PBEsol": {"sign": "as of electrons", "Hall_density_1e22_per_cm3": 10.2, "Hall_density_per_atom": 1.28, "Hall_mobility_for_each_nm_of_path_cm2_V_s": 0.608}, "LAK": {"sign": "as of electrons", "Hall_density_1e22_per_cm3": 14.6, "Hall_density_per_atom": 1.84, "Hall_mobility_for_each_nm_of_path_cm2_V_s": 0.417}, "HSE06": {"sign": "as of electrons", "Hall_density_1e22_per_cm3": 14.8, "Hall_density_per_atom": 1.86, "Hall_mobility_for_each_nm_of_path_cm2_V_s": 0.408}, "r²SCAN with spin–orbit coupling": {"sign": "as of electrons", "Hall_density_1e22_per_cm3": 12.4, "Hall_density_per_atom": 1.55, "Hall_mobility_for_each_nm_of_path_cm2_V_s": 0.481}}, "by_band_in_r²SCAN_for_equal_paths": {"about": "The bands near the Fermi level, upwards in energy, but for those with next to no part. Two that a screw axis sticks together on a face of the zone count as one.", "bands": [{"percent_of_the_conductivity": 0.0, "part_of_the_mean_Hall_coefficient_1e-10_m3_C": 0.01}, {"percent_of_the_conductivity": 16.9, "part_of_the_mean_Hall_coefficient_1e-10_m3_C": 2.95}, {"percent_of_the_conductivity": 44.1, "part_of_the_mean_Hall_coefficient_1e-10_m3_C": -1.47}, {"percent_of_the_conductivity": 17.3, "part_of_the_mean_Hall_coefficient_1e-10_m3_C": -0.733}, {"percent_of_the_conductivity": 12.5, "part_of_the_mean_Hall_coefficient_1e-10_m3_C": -0.562}, {"percent_of_the_conductivity": 8.5, "part_of_the_mean_Hall_coefficient_1e-10_m3_C": -0.486}, {"percent_of_the_conductivity": 0.7, "part_of_the_mean_Hall_coefficient_1e-10_m3_C": -0.165}]}, "magnetoresistance": {"about": "The rise of the resistivity in a field, in % and to no finer than 0.001, for equal paths. It depends only on the field times the path. A mean is over fields and currents along x, y and z. These values have no lab check.", "transverse_mean": {"r²SCAN": {"100 T nm": 4.4, "1000 T nm": 62.0}, "PBEsol": {"100 T nm": 4.6, "1000 T nm": 63.0}, "LAK": {"100 T nm": 4.1, "1000 T nm": 60.0}, "HSE06": {"100 T nm": 4.0, "1000 T nm": 58.0}, "r²SCAN with spin–orbit coupling": {"100 T nm": 3.9, "1000 T nm": 58.0}}, "longitudinal_mean": {"r²SCAN": {"100 T nm": 2.4, "1000 T nm": 25.0}, "PBEsol": {"100 T nm": 2.5, "1000 T nm": 26.0}, "LAK": {"100 T nm": 2.1, "1000 T nm": 23.0}, "HSE06": {"100 T nm": 1.9, "1000 T nm": 22.0}, "r²SCAN with spin–orbit coupling": {"100 T nm": 2.0, "1000 T nm": 23.0}}, "in_r²SCAN_at_100_T_nm": {"field along x": {"current along x": 2.7, "current along y": 4.7, "current along z": 5.3}, "field along y": {"current along x": 4.7, "current along y": 2.7, "current along z": 5.3}, "field along z": {"current along x": 3.3, "current along y": 3.3, "current along z": 1.6}}}, "Fermi_surface": {"r²SCAN": {"rho_lambda_1e-16_ohm_m2": {"along a": 11.1, "along c": 8.64, "mean": 10.2}, "mean_speed_1e5_m_s": 4.68, "ballistic_conductance_1e15_S_m2": {"(001)": 0.78, "(100)": 0.678, "(110)": 0.681, "(101)": 0.734, "(111)": 0.717}}, "PBEsol": {"rho_lambda_1e-16_ohm_m2": {"along a": 11.0, "along c": 8.7, "mean": 10.1}, "mean_speed_1e5_m_s": 4.4, "ballistic_conductance_1e15_S_m2": {"(001)": 0.779, "(100)": 0.692, "(110)": 0.689, "(101)": 0.742, "(111)": 0.723}}, "LAK": {"rho_lambda_1e-16_ohm_m2": {"along a": 11.3, "along c": 8.55, "mean": 10.2}, "mean_speed_1e5_m_s": 4.77, "ballistic_conductance_1e15_S_m2": {"(001)": 0.784, "(100)": 0.667, "(110)": 0.675, "(101)": 0.728, "(111)": 0.712}}, "HSE06": {"rho_lambda_1e-16_ohm_m2": {"along a": 11.6, "along c": 8.55, "mean": 10.4}, "mean_speed_1e5_m_s": 5.45, "ballistic_conductance_1e15_S_m2": {"(001)": 0.781, "(100)": 0.653, "(110)": 0.661, "(101)": 0.716, "(111)": 0.699}}, "r²SCAN with spin–orbit coupling": {"rho_lambda_1e-16_ohm_m2": {"along a": 11.6, "along c": 8.88, "mean": 10.5}, "mean_speed_1e5_m_s": 4.51, "ballistic_conductance_1e15_S_m2": {"(001)": 0.758, "(100)": 0.653, "(110)": 0.656, "(101)": 0.71, "(111)": 0.693}}}, "at_0_K": {"Hall_coefficient_1e-10_m3_C": {"r²SCAN": {"equal_mean_free_paths": {"field along a": 0.171, "field along c": -0.84, "mean": -0.166}, "equal_relaxation_times": {"field along a": -0.716, "field along c": -2.84, "mean": -1.42}}}, "largest_change_of_a_component_with_finer_meshes_and_sheets_in_r²SCAN": {"equal_mean_free_paths": {"1e-10_m3_C": 0.002, "percent_of_the_largest_component": 0.3}, "equal_relaxation_times": {"1e-10_m3_C": 0.005, "percent_of_the_largest_component": 0.2}}}, "copper_calculated_likewise": {"Hall_coefficient_at_295_K_1e-10_m3_C": {"with_the_phonons'_scattering": {"r²SCAN": -0.399, "PBEsol": -0.389, "RPBE": -0.477}, "equal_mean_free_paths": {"r²SCAN": -0.357, "PBEsol": -0.358, "LAK": -0.35, "HSE06": -0.375}, "equal_relaxation_times": {"r²SCAN": -0.452, "PBEsol": -0.453, "LAK": -0.444, "HSE06": -0.472}}, "transverse_magnetoresistance_at_100_T_nm_percent": {"r²SCAN": 0.027, "PBEsol": 0.027, "LAK": 0.027, "HSE06": 0.028}}, "structure_in_r²SCAN": {"conventional_cell": {"lengths_A": [6.0218, 6.0218, 11.0924], "angles_deg": [90.0, 90.0, 90.0]}, "primitive_vectors_A": [[-3.0109, 3.0109, 5.5462], [3.0109, -3.0109, 5.5462], [3.0109, 3.0109, -5.5462]], "fractional_sites": [["Mo", 0.0, 0.0, 0.0], ["Mo", 0.5, 0.5, 0.0], ["Mo", 0.804, 0.304, 0.8301], ["Mo", 0.4739, 0.9739, 0.1699], ["Mo", 0.304, 0.4739, 0.5], ["Mo", 0.9739, 0.804, 0.5], ["Mo", 0.0261, 0.196, 0.5], ["Mo", 0.696, 0.5261, 0.5], ["Mo", 0.5261, 0.0261, 0.8301], ["Mo", 0.196, 0.696, 0.1699], ["Si", 0.25, 0.25, 0.0], ["Si", 0.75, 0.75, 0.0], ["B", 0.88, 0.38, 0.26], ["B", 0.12, 0.62, 0.74], ["B", 0.38, 0.12, 0.5], ["B", 0.62, 0.88, 0.5]]}, "notes_on_the_results": {"doubts": ["In HSE06 the program warned of a possible lower state, with a gap or unpaired spins, though true metals can get that warning too. None was searched for.", "In r²SCAN its bands' parts of the mean Hall coefficient for equal paths nearly cancel, so unequal scattering could change even its sign."]}, "run_times": ["r²SCAN relaxation of the crystal, with a search for lower electronic states, in our DFT code (16 atoms): 963 s on 32 vCPUs (AMD EPYC 9755).", "r²SCAN Fermi sheets at 295 K, with their orbits in a magnetic field, in our DFT code, in which at least one calculation stopped for want of memory: 81 s on 16 vCPUs (AMD EPYC).", "r²SCAN Fermi sheets at 295 K, with their orbits in a magnetic field, in our DFT code (16 atoms): 534 s on 16 vCPUs (Intel Xeon).", "r²SCAN Fermi sheets at 0 K, with their orbits in a magnetic field, in our DFT code, 2 runs (16 atoms): 69 to 459 s each on 16 vCPUs (AMD EPYC, Intel Xeon).", "PBEsol Fermi sheets at 295 K, with their orbits in a magnetic field, in our DFT code, in which at least one calculation stopped for want of memory, 2 runs: 124 to 251 s each on 16 vCPUs (AMD EPYC 9755, Intel Xeon).", "PBEsol Fermi sheets at 295 K, with their orbits in a magnetic field, in our DFT code (16 atoms): 105 s on 32 vCPUs (AMD EPYC).", "LAK Fermi sheets at 295 K, with their orbits in a magnetic field, in our DFT code, in which at least one calculation stopped for want of memory: 113 s on 16 vCPUs (AMD EPYC).", "LAK Fermi sheets at 295 K, with their orbits in a magnetic field, in our DFT code (16 atoms): 386 s on 16 vCPUs (AMD EPYC 9755).", "HSE06 Fermi sheets at 295 K, with their orbits in a magnetic field, in our DFT code, in which at least one calculation stopped for want of memory: 275 s on 16 vCPUs (Intel Xeon).", "HSE06 Fermi sheets at 295 K, with their orbits in a magnetic field, in our DFT code (16 atoms): 288 s on 16 vCPUs (AMD EPYC).", "r²SCAN with spin–orbit coupling Fermi sheets at 295 K, with their orbits in a magnetic field, in our DFT code, in which at least one calculation stopped for want of memory, 2 runs: 243 to 339 s each on 16 vCPUs (AMD EPYC, Intel Xeon).", "r²SCAN with spin–orbit coupling Fermi sheets at 295 K, with their orbits in a magnetic field, in our DFT code (16 atoms): 232 s on 32 vCPUs (Intel Xeon).", "r²SCAN Fermi sheets at 295 K, for the sum over their triangles, in our DFT code, in which at least one calculation stopped for want of memory: 160 s on 16 vCPUs (Intel Xeon).", "r²SCAN Fermi sheets at 295 K, for the sum over their triangles, in our DFT code, in which at least one calculation stopped for want of memory: 61 s on 32 vCPUs (AMD EPYC).", "r²SCAN Fermi sheets at 295 K, for the sum over their triangles, in our DFT code (16 atoms): 915 s on 32 vCPUs (AMD EPYC).", "PBEsol Fermi sheets at 295 K, for the sum over their triangles, in our DFT code, in which at least one calculation stopped for want of memory: 65 s on 16 vCPUs (AMD EPYC).", "PBEsol Fermi sheets at 295 K, for the sum over their triangles, in our DFT code, in which at least one calculation stopped for want of memory: 42 s on 32 vCPUs (AMD EPYC).", "PBEsol Fermi sheets at 295 K, for the sum over their triangles, in our DFT code (16 atoms): 567 s on 32 vCPUs (AMD EPYC).", "LAK Fermi sheets at 295 K, for the sum over their triangles, in our DFT code, in which at least one calculation stopped for want of memory: 122 s on 16 vCPUs (Intel Xeon).", "LAK Fermi sheets at 295 K, for the sum over their triangles, in our DFT code (16 atoms): 1,350 s on 32 vCPUs (Intel Xeon).", "HSE06 Fermi sheets at 295 K, for the sum over their triangles, in our DFT code, in which at least one calculation stopped for want of memory: 106 s on 16 vCPUs (AMD EPYC).", "HSE06 Fermi sheets at 295 K, for the sum over their triangles, in our DFT code (16 atoms): 1,045 s on 32 vCPUs (Intel Xeon).", "r²SCAN with spin–orbit coupling Fermi sheets at 295 K, for the sum over their triangles, in our DFT code, in which at least one calculation stopped for want of memory: 206 s on 16 vCPUs (AMD EPYC).", "r²SCAN with spin–orbit coupling Fermi sheets at 295 K, for the sum over their triangles, in our DFT code, in which at least one calculation stopped for want of memory: 222 s on 32 vCPUs (AMD EPYC).", "r²SCAN with spin–orbit coupling Fermi sheets at 295 K, for the sum over their triangles, in our DFT code (16 atoms): 2,169 s on 32 vCPUs (AMD EPYC)."]}